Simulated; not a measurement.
{"formula": "V2O3F", "space_group": "Cmcm", "property": "lattice thermal conductivity", "of": {"temperature_K": 300}, "method": {"name": "the phonons' Boltzmann equation with three-phonon, four-phonon and isotope scattering but none by spins, and wave-like tunnelling between branches, on forces from r²SCAN+U", "program": "The DFT code, phono3py 4.13 and FourPhonon 1.3, with our own scripts for the force constants", "known_error": "In our test of r²SCAN near 300 K on 44 crystals that are bonded in three dimensions, it lay typically 13% above single crystals' measured values and 50% above polycrystals', and one in ten was off by a factor of 2. None of those was a metal or a magnet, or held hydrogen."}, "notes": ["The conductivity is a mean over directions, for the perfect lattice as it is at 0 K, whether or not that survives to this temperature.", "The force constants were fitted to the forces in 58 randomly displaced supercells, with Born charges found by perturbation theory with PBEsol+U, on the crystal as relaxed in that, with a U of 2.4 eV on V.", "The strongest bonds set the cubic forces' share, which says little of a loosely held atom.", "The carriers' medians are weighted by the heat that each mode carries, and that of the free path needn't be the product of the other two. These medians follow whichever modes still carry the heat, so more scattering can raise them.", "Branches are counted from the lowest at each wavevector.", "The phonons' mesh has 686 wavevectors, and a listed mode's share of the heat is that of all its equivalent wavevectors together. The modes nearest Γ also stand for the longer waves that the mesh misses, so their shares, and those of the lowest frequencies, depend on the mesh.", "Tunnelling between branches is in the conductivity, and is left out of the shares of the heat and of the medians.", "The crystal is taken as perfectly ordered, and any mixing of its elements on one kind of site, as in a solid solution, would usually lower the conductivity, and greatly if their masses differ widely.", "An element's sites are numbered in the order in which the structure lists them.", "The heat capacity and the diffusivity too are the vibrations' alone.", "Wavevectors q are in the reciprocal axes of the conventional cell.", "The remaining notes are on the crystal's structure and ground state.", "In our tests on oxides, the gap in r²SCAN with a U missed measured ones by 0.5 eV on average, and was about as often too wide as too narrow.", "r²SCAN+U can choose the wrong magnetic order, or give one to a crystal that really has none."], "caution": "The crystal's structure or ground state is in some doubt; see the notes after the results.", "structure": {"cell": {"a": 6.281, "b": 7.183, "c": 5.753}, "sites": [["V", "4a", 0, 0, 0], ["V", "4c", 0, 0.435, 0.25], ["O", "4c", 0, 0.1946, 0.25], ["O", "8e", 0.3087, 0, 0], ["F", "4c", 0, 0.8103, 0.25]], "relaxed_in": "r²SCAN+U (U = 1 eV on V)", "starting_structure": "a calculated one from the Materials Project"}, "values": {"conductivity_W_per_m_K": 21, "conductivity_by_axis_W_per_m_K": {"a": 20, "b": 15, "c": 27}, "isotopically_pure_conductivity_W_per_m_K": 21, "conductivity_in_100_nm_grains_W_per_m_K": 13, "conductivity_by_axis_within_one_100_nm_grain_W_per_m_K": {"a": 13, "b": 9.5, "c": 18}, "frequency_below_which_heat_is_carried_in_100_nm_grains_cm-1": {"50%": 132, "90%": 317}, "percent_of_heat_by_the_lowest_three_branches_in_100_nm_grains": 61, "lattice_thermal_diffusivity_mm2_per_s": 7.2, "isochoric_heat_capacity_MJ_per_m3_K": 2.85, "heat_carriers": {"median_free_path_nm": 41, "median_speed_km_per_s": 3.9, "median_lifetime_ps": 9.6, "percent_of_heat_capacity_that_carries_half_the_heat": 2.1}, "frequency_below_which_heat_is_carried_cm-1": {"50%": 102, "90%": 274}, "percent_of_heat_by_frequency_cm-1": {"0 to 100": 48, "100 to 150": 24, "150 to 200": 10, "200 to 250": 6, "250 to 300": 5, "300 to 350": 3, "over 350": 5}, "percent_of_heat_by_branch": {"1": 23, "2": 29, "3": 21, "4": 5, "5": 2, "6": 2, "7 to 36": 18}, "modes_that_carry_the_most_heat": [{"branch": 3, "at": "q = (0, 0, 1/7)", "equivalent_wavevectors": 2, "frequency_cm-1": 69, "speed_km_per_s": 8.1, "lifetime_ps": 36, "percent_of_heat": 2.3}, {"branch": 3, "at": "q = (1/7, 1/7, 0)", "equivalent_wavevectors": 4, "frequency_cm-1": 80, "speed_km_per_s": 9.1, "lifetime_ps": 16, "percent_of_heat": 1.9}, {"branch": 2, "at": "q = (1/7, 1/7, 1/7)", "equivalent_wavevectors": 8, "frequency_cm-1": 69, "speed_km_per_s": 5.3, "lifetime_ps": 24, "percent_of_heat": 1.7}, {"branch": 3, "at": "q = (1/7, 1/7, 1/7)", "equivalent_wavevectors": 8, "frequency_cm-1": 100, "speed_km_per_s": 7.5, "lifetime_ps": 12, "percent_of_heat": 1.7}, {"branch": 3, "at": "q = (1/7, 0, 0)", "equivalent_wavevectors": 2, "frequency_cm-1": 76, "speed_km_per_s": 9.6, "lifetime_ps": 21, "percent_of_heat": 1.7}, {"branch": 3, "at": "q = (0, 1/7, 1/7)", "equivalent_wavevectors": 4, "frequency_cm-1": 84, "speed_km_per_s": 7.6, "lifetime_ps": 19, "percent_of_heat": 1.6}, {"branch": 2, "at": "q = (1/7, 0, 1/7)", "equivalent_wavevectors": 4, "frequency_cm-1": 62, "speed_km_per_s": 5.3, "lifetime_ps": 36, "percent_of_heat": 1.5}, {"branch": 3, "at": "q = (1/7, 0, 1/7)", "equivalent_wavevectors": 4, "frequency_cm-1": 93, "speed_km_per_s": 8.1, "lifetime_ps": 15, "percent_of_heat": 1.5}], "heat_capacity_weighted_anharmonic_linewidth_percent_of_frequency": 1.0, "cubic_forces_at_classical_thermal_displacements_percent_of_harmonic": 15, "four_phonon_percent_of_heat_carrying_phonons_scattering": 4, "tunnelling_percent_of_conductivity": 2}, "ground_state": {"method": "r²SCAN+U", "program": "dft", "energy_above_hull_meV_per_atom": 0, "magnetic_order": "antiferromagnetic"}, "notes_on_the_results": {"notes": ["The forces are those of the antiferromagnetic state that was calculated, at 0 K. Its spins or orbitals then have less symmetry than the crystal, so the fit averages the force constants over their domains, and misses the harmonic forces by 1.7%. Heat that the spins carry is left out, and so is their scattering of phonons. That scattering would lower the lattice's part, above all where the spins are disordered. In our test at 300 K, MnF₂, MnO and MnTe, and NiO and Fe₂O₃ with a U, came out at 0.7 to 1.4 times their measured conductivities, but Cr₂O₃ at 3.4 times.", "The conductivity would be 4% higher without four-phonon scattering, and 1% lower in the relaxation-time approximation.", "Our own correction for the longest sound waves, which phono3py's mesh samples poorly, gives 10% of the conductivity.", "The grains' walls are taken to scatter every phonon. The conductivity in grains includes 0.43 W/(m K) of tunnelling, which was calculated again with the walls' scattering added to the modes' widths. The values by axis within one grain include tunnelling.", "By the fitted force constants, the lowest optical mode at Γ is 123 cm⁻¹, with 65% of its kinetic energy on O (40% on O2 and 25% on O1) and 31% on F; and the lowest mode of the waves that double the cell, at q = (1/2, 1/2, 0), is 101 cm⁻¹, moving the atoms mostly along b, with 60% of its kinetic energy on V (40% on V1 and 20% on V2), 24% on F and 16% on O. A mode can be low because its atoms are heavy, so these shares needn't show which atom is held most loosely.", "A separate calculation of its harmonic spectrum, by frozen waves, found no imaginary mode at its own wavevectors.", "The remaining notes are on the crystal's structure and ground state.", "In its magnetic order, a distortion shifts atoms by up to 0.01 Å, which is averaged out in the structure that is given."]}, "run_times": {"this_property": ["Drawing of randomly displaced supercells: 2 s on 4 vCPUs (Intel Xeon).", "r²SCAN+U single point, 62 runs (spin-polarised): from 52 s (96 atoms, 6 k-points) to 4.0 min (120 atoms, 12 k-points) on 16 vCPUs (AMD EPYC), summing to 1.7 h.", "PBEsol+U single point, 4 runs (24 atoms, spin-polarised): from 13 s (24 k-points, light settings) to 22 s (36 k-points) on 4 vCPUs (AMD EPYC), summing to 70 s.", "PBEsol+U single point (24 atoms, 144 k-points, spin-polarised): 20 s on 16 vCPUs (AMD EPYC).", "PBEsol+U search for the lowest filling of the orbitals, 2 runs (24 atoms, 12 k-points, spin-polarised, light settings): 10 to 75 s each on 4 vCPUs (AMD EPYC).", "PBEsol+U relaxation (24 atoms, 36 k-points, spin-polarised, 6 steps): 15 s on 16 vCPUs (AMD EPYC).", "PBEsol+U single point with band energies, 3 runs (24 atoms, 144 k-points, spin-polarised): from 21 s (bands at 10 k-points) to 38 s (bands at 102 k-points) on 16 vCPUs (AMD EPYC), summing to 81 s.", "PBEsol+U DFPT permittivity and Born charges with their ground state (24 atoms, 96 k-points, further k-points of its own for the field's response, spin-polarised): 99 s on 16 vCPUs (AMD EPYC).", "phono3py and FourPhonon, phonon Boltzmann transport with three-phonon scattering and randomly sampled four-phonon processes, after a fit of force constants to given forces (12 atoms, 686 three-phonon q-points): 3.9 min on 16 vCPUs (AMD EPYC).", "Together these used 29 vCPU-hours."]}}